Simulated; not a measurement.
{"material": "Rh₂P on 3C-SiC(001)", "family": "contacts to silicon carbide", "design": {"semiconductor": "3C-SiC", "face": "(001)", "contact": "Rh2P"}, "name": "Rh₂P on 3C-SiC(001)", "semiconductor": "3C-SiC", "semiconductor_face": "(001)", "contact": "Rh2P", "contact_structure": "relaxed from COD 1539071", "contact_space_group": "Fm-3m", "spin": "none, so any magnetic order is left out", "terminating_element": null, "segregated_element": null, "method": "Periodic cells of alternating semiconductor and contact, each with two interfaces and its own orientation of the contact, which takes the strain. The learned potential PET-MAD chose each cell's endings and arrangement. Our DFT code then relaxed all but the semiconductor's middle in r²SCAN (PAW, 480 eV). A barrier joins r²SCAN's Fermi level to the bulk's HSE06 band edges through the electrostatic potential in that middle, with spin–orbit coupling in the valence edge. It and the interface energy are means of the cell's two interfaces. The interface energy is against the bulk semiconductor and the strained contact, whose strain energy is the learned potential's, at the chemical potentials given, which are in the middle of any range that is left free, and against the pure element for any added atoms. That with no reservoir has each cell at the potentials that favour it least, of those that the two crystals allow. A relaxation has settled once its forces are under 0.12 eV/Å and the next step promises under 0.03 eV, or once they are under 0.35 eV/Å and two steps have gained under 0.03 eV.", "check_against_measurements": {"summary": "This method failed its comparison with measurements on such contacts. Against 8 published barriers of cleanly laid or reacted contacts on bare 6H-SiC, it was 0.39 eV off (root mean square), and 0.18 eV too high on average. Seven more, on oxygen-covered 3C-SiC, were 0.71 eV too low. Over all 15, the difference between two contacts was 0.51 eV off, which is worse than the 0.41 eV of predicting none, and had the right sign in only 12 of 23 pairs that differ by 0.2 eV or more. Most compounds, and interface energies, are unchecked. The calculated gaps are 0.11 to 0.14 eV under the measured ones in Hara's thesis (Kyoto University). So these values are this method's, and aren't known to be a real contact's.", "properties": {}}, "notes": ["with one cell, the barrier is that of the arrangement found, and another search could give a different one", "every interface is clean and at 0 K; the search lets the outer 3 to 4 Å of each crystal mix, which for a reactive metal can take up most or all of the contact, as that may be only 11 Å thick", "the search is short and can miss the lowest arrangement, and the barriers have no image lowering or band bending", "the k-mesh is shifted to leave out the zone's centre, so states at a band's very edge aren't sampled; a negative barrier means that the Fermi level lies in the band, and its size is rough", "VASP supplied the band edges' small steps from the k-mesh to the true extrema, and the spin–orbit shift"], "electron_barrier_eV": 0.94, "hole_barrier_eV": 1.28, "hse06_band_gap_eV": 2.22, "interface_energy_J_per_m2": 1.45, "interface_energy_with_no_reservoir_J_per_m2": 2.15, "values_are": "means over the cells", "cells_without_a_result": 0, "barrier_standard_error_eV": 0.27, "barrier_standard_error_is": "from the 0.27 eV by which such a contact's cells usually scatter", "chemical_potentials_against_the_elements_eV": {"Si": -0.36, "C": -0.36, "Rh": -0.63, "P": -1.27}, "cells": [{"contact_face": "(100)", "contact_strains_percent": [0.0, 0.0], "area_angstrom2": 75.8, "formula": "C72P20Rh46Si80", "electron_barrier_eV": 0.94, "hole_barrier_eV": 1.28, "interface_energy_J_per_m2": 1.45, "k_mesh": [4, 4, 1], "largest_force_eV_per_angstrom": 0.065, "relaxation_settled": true, "thickest_mixed_layer_angstrom": 0.0, "contact_atoms": 66, "contact_atoms_over_3.6_angstrom_from_the_semiconductors": 42, "structure_from_the_learned_potential": {"lattice_angstrom": [[6.157, 6.157, 0.0], [-6.157, 6.157, 0.0], [-1.225, 2.437, 34.028]], "species": ["Rh", "Rh", "Rh", "Rh", "Rh", "Rh", "Rh", "Rh", "Rh", "Rh", "P", "P", "P", "P", "P", "Rh", "Rh", "Rh", "Rh", "Rh", "Rh", "Rh", "Rh", "Si", "Si", "Si", "Si", "Si", "Si", "Si", "Si", "C", "C", "C", "C", "C", "C", "C", "C", "Si", "Si", "Si", "Si", "Si", "Si", "Si", "Si", "C", "C", "C", "C", "C", "C", "C", "C", "Si", "Si", "Si", "Si", "Si", "Si", "Si", "Si", "C", "C", "C", "C", "C", "C", "C", "C", "Si", "Si", "Si", "Si", "Si", "Si", "Si", "Si", "C", "C", "C", "C", "C", "C", "C", "C", "Si", "Si", "Si", "Si", "Si", "Si", "Si", "Si", "C", "C", "C", "C", "C", "C", "C", "C", "Si", "Si", "Si", "Si", "Si", "Si", "Si", "Si", "C", "C", "C", "C", "C", "C", "C", "C", "Si", "Si", "Si", "Si", "Si", "Si", "Si", "Si", "C", "C", "C", "C", "C", "C", "C", "C", "Si", "Si", "Si", "Si", "Si", "Si", "Si", "Si", "C", "C", "C", "C", "C", "C", "C", "C", "Si", "Si", "Si", "Si", "Si", "Si", "Si", "Si", "C", "C", "C", "C", "C", "C", "C", "C", "Si", "Si", "Si", "Si", "Si", "Si", "Si", "Si", "Rh", "Rh", "Rh", "Rh", "Rh", "Rh", "Rh", "Rh", "P", "P", "P", "P", "P", "Rh", "Rh", "Rh", "Rh", "Rh", "Rh", "Rh", "Rh", "Rh", "Rh", "P", "P", "P", "P", "P", "Rh", "Rh", "Rh", "Rh", "Rh", "Rh", "Rh", "Rh", "Rh", "Rh", "P", "P", "P", "P", "P"], "cartesian_positions_angstrom": [[-0.305, 0.7, -14.908], [-2.784, 5.497, -14.856], [2.109, 8.004, -14.827], [0.957, 4.352, -14.836], [3.363, 5.604, -14.827], [-0.293, 6.752, -14.825], [-4.01, 8.013, -14.728], [0.919, 10.503, -14.75], [-1.547, 3.095, -14.763], [-1.544, 9.258, -14.623], [-0.965, 11.356, -13.553], [-2.111, 7.171, -13.541], [-3.414, 3.569, -13.459], [0.315, 2.638, -13.46], [1.541, 6.176, -13.352], [0.084, 4.657, -12.227], [2.991, 7.693, -12.228], [-0.013, 7.614, -12.196], [3.096, 4.732, -12.198], [-0.029, 0.929, -12.114], [-3.071, 5.257, -12.084], [-3.051, 8.258, -11.915], [-0.012, 10.255, -11.936], [-1.507, 4.67, -10.425], [4.584, 7.657, -10.427], [1.557, 4.612, -10.4], [1.523, 7.715, -10.394], [-4.556, 4.678, -10.349], [1.467, 1.483, -10.366], [-1.478, 7.726, -10.33], [4.569, 4.599, -10.336], [-1.54, 3.084, -9.329], [1.538, 6.162, -9.282], [1.519, 3.071, -9.279], [1.558, 9.252, -9.269], [-1.525, 6.173, -9.25], [4.603, 6.152, -9.253], [-1.538, 9.242, -9.2], [-4.621, 6.164, -9.201], [-3.06, 3.082, -8.198], [-0.018, 3.084, -8.201], [0.012, 6.163, -8.176], [3.066, 6.159, -8.177], [3.06, 3.073, -8.166], [0.017, 9.249, -8.161], [-3.066, 6.164, -8.159], [6.14, 6.16, -8.158], [-0.002, 4.619, -7.093], [3.082, 7.702, -7.092], [-3.068, 4.614, -7.087], [-0.012, 1.553, -7.087], [0.011, 7.702, -7.08], [3.066, 4.618, -7.083], [-3.083, 7.698, -7.07], [0.003, 10.782, -7.07], [-1.536, 4.618, -5.993], [1.534, 4.618, -5.992], [4.614, 7.702, -5.992], [1.546, 7.7, -5.992], [4.612, 4.618, -5.991], [1.531, 1.543, -5.991], [-4.612, 4.619, -5.99], [-1.536, 7.7, -5.991], [-1.54, 3.081, -4.898], [-1.538, 6.158, -4.902], [-4.618, 6.16, -4.9], [1.537, 3.08, -4.899], [1.539, 6.159, -4.901], [1.541, 9.237, -4.899], [-1.54, 9.238, -4.899], [4.616, 6.16, -4.901], [0.0, 0.0, -3.81], [0.0, 3.079, -3.81], [-3.079, 3.079, -3.81], [-3.079, 6.157, -3.81], [3.079, 3.079, -3.81], [3.079, 6.157, -3.81], [0.0, 6.157, -3.81], [0.0, 9.236, -3.81], [0.0, 1.539, -2.721], [0.0, 4.618, -2.721], [-3.079, 4.618, -2.721], [-3.079, 7.696, -2.721], [3.079, 4.618, -2.721], [3.079, 7.696, -2.721], [0.0, 7.696, -2.721], [0.0, 10.775, -2.721], [1.539, 10.775, -1.633], [1.539, 1.539, -1.633], [4.618, 7.696, -1.633], [-1.539, 4.618, -1.633], [-1.539, 7.696, -1.633], [4.618, 4.618, -1.633], [1.539, 4.618, -1.633], [1.539, 7.696, -1.633], [-4.618, 6.157, -0.544], [1.539, 3.079, -0.544], [-1.539, 3.079, -0.544], [-1.539, 6.157, -0.544], [-1.539, 9.236, -0.544], [4.618, 6.157, -0.544], [1.539, 6.157, -0.544], [1.539, 9.236, -0.544], [-3.079, 3.079, 0.544], [-3.079, 6.157, 0.544], [0.0, 0.0, 0.544], [0.0, 3.079, 0.544], [0.0, 6.157, 0.544], [0.0, 9.236, 0.544], [3.079, 3.079, 0.544], [3.079, 6.157, 0.544], [-3.079, 4.618, 1.633], [-3.079, 7.696, 1.633], [0.0, 1.539, 1.633], [0.0, 4.618, 1.633], [0.0, 7.696, 1.633], [0.0, 10.775, 1.633], [3.079, 4.618, 1.633], [3.079, 7.696, 1.633], [4.618, 7.696, 2.721], [-1.539, 4.618, 2.721], [-4.618, 4.618, 2.721], [1.539, 1.539, 2.721], [1.539, 4.618, 2.721], [1.539, 7.696, 2.721], [-1.539, 7.696, 2.721], [4.618, 4.618, 2.721], [-1.539, 3.079, 3.81], [-1.539, 6.157, 3.81], [-4.618, 6.157, 3.81], [1.539, 3.079, 3.81], [1.539, 6.157, 3.81], [1.539, 9.236, 3.81], [-1.539, 9.236, 3.81], [4.618, 6.157, 3.81], [-0.0, -0.008, 4.9], [-0.001, 3.082, 4.9], [-3.077, 3.072, 4.9], [-3.077, 6.162, 4.9], [3.081, 3.081, 4.902], [3.08, 6.15, 4.902], [-0.001, 6.161, 4.902], [-0.002, 9.23, 4.902], [-3.08, 4.618, 5.978], [0.002, 1.535, 5.979], [-0.002, 4.627, 5.992], [3.081, 7.683, 5.992], [-3.07, 7.706, 5.995], [-0.009, 10.762, 5.995], [-0.002, 7.697, 6.002], [3.08, 4.614, 6.002], [1.542, 10.755, 7.066], [1.538, 1.553, 7.067], [-1.548, 4.632, 7.074], [4.628, 7.675, 7.074], [1.542, 7.681, 7.088], [1.536, 4.626, 7.09], [-1.538, 7.711, 7.108], [-1.54, 10.753, 7.108], [-4.617, 6.153, 8.105], [-1.538, 3.075, 8.111], [1.55, 9.219, 8.162], [1.527, 3.09, 8.166], [-1.55, 6.172, 8.184], [4.63, 6.135, 8.184], [1.54, 6.153, 8.194], [-1.541, 9.232, 8.239], [3.104, 9.181, 9.244], [-0.026, 3.122, 9.252], [0.06, 12.236, 9.256], [-3.136, 6.224, 9.258], [-0.01, 6.136, 9.31], [3.092, 6.173, 9.31], [0.045, 9.2, 9.332], [3.034, 3.11, 9.338], [-2.536, 4.607, 10.832], [-0.536, 1.526, 10.838], [-3.704, 7.707, 10.996], [0.615, 10.75, 11.004], [2.987, 7.711, 11.107], [0.099, 4.596, 11.116], [0.03, 7.608, 11.138], [3.068, 4.707, 11.151], [1.545, 6.151, 12.265], [-2.001, 7.364, 12.352], [-1.072, 11.12, 12.38], [-3.638, 3.646, 12.437], [0.549, 2.515, 12.442], [-1.543, 3.08, 13.52], [-1.541, 9.233, 13.654], [-2.785, 5.542, 13.634], [-0.303, 0.622, 13.656], [2.114, 7.981, 13.728], [0.963, 4.328, 13.746], [3.364, 5.572, 13.781], [-0.287, 6.734, 13.74], [-3.94, 7.996, 13.764], [0.856, 10.476, 13.773], [4.027, 7.429, 15.06], [2.792, 3.701, 15.144], [-4.628, 6.159, 15.083], [0.286, 8.602, 15.128], [-0.952, 4.893, 15.041], [-0.313, 0.628, 16.466], [-1.54, 9.23, 16.468], [-2.78, 5.529, 16.438], [2.156, 7.999, 16.465], [0.931, 4.299, 16.494], [-0.303, 6.738, 16.466], [-1.537, 3.085, 16.382], [3.395, 5.55, 16.536], [-3.997, 7.988, 16.468], [0.896, 10.478, 16.482], [1.576, 6.121, 17.887], [0.316, 2.46, 17.83], [-0.959, 11.117, 17.887], [-2.14, 7.353, 17.806], [-3.407, 3.71, 17.787]]}, "structure_relaxed_in_r2scan": {"lattice_angstrom": [[6.157, 6.157, 0.0], [-6.157, 6.157, 0.0], [-1.187, 2.445, 34.148]], "species": ["Rh", "Rh", "Rh", "Rh", "Rh", "Rh", "Rh", "Rh", "Rh", "Rh", "P", "P", "P", "P", "P", "Rh", "Rh", "Rh", "Rh", "Rh", "Rh", "Rh", "Rh", "Si", "Si", "Si", "Si", "Si", "Si", "Si", "Si", "C", "C", "C", "C", "C", "C", "C", "C", "Si", "Si", "Si", "Si", "Si", "Si", "Si", "Si", "C", "C", "C", "C", "C", "C", "C", "C", "Si", "Si", "Si", "Si", "Si", "Si", "Si", "Si", "C", "C", "C", "C", "C", "C", "C", "C", "Si", "Si", "Si", "Si", "Si", "Si", "Si", "Si", "C", "C", "C", "C", "C", "C", "C", "C", "Si", "Si", "Si", "Si", "Si", "Si", "Si", "Si", "C", "C", "C", "C", "C", "C", "C", "C", "Si", "Si", "Si", "Si", "Si", "Si", "Si", "Si", "C", "C", "C", "C", "C", "C", "C", "C", "Si", "Si", "Si", "Si", "Si", "Si", "Si", "Si", "C", "C", "C", "C", "C", "C", "C", "C", "Si", "Si", "Si", "Si", "Si", "Si", "Si", "Si", "C", "C", "C", "C", "C", "C", "C", "C", "Si", "Si", "Si", "Si", "Si", "Si", "Si", "Si", "C", "C", "C", "C", "C", "C", "C", "C", "Si", "Si", "Si", "Si", "Si", "Si", "Si", "Si", "Rh", "Rh", "Rh", "Rh", "Rh", "Rh", "Rh", "Rh", "P", "P", "P", "P", "P", "Rh", "Rh", "Rh", "Rh", "Rh", "Rh", "Rh", "Rh", "Rh", "Rh", "P", "P", "P", "P", "P", "Rh", "Rh", "Rh", "Rh", "Rh", "Rh", "Rh", "Rh", "Rh", "Rh", "P", "P", "P", "P", "P"], "cartesian_positions_angstrom": [[-0.32, 0.691, -14.971], [-2.825, 5.5, -14.904], [2.108, 7.983, -14.868], [0.916, 4.364, -14.884], [3.344, 5.585, -14.874], [-0.324, 6.764, -14.86], [-4.03, 8.019, -14.79], [0.885, 10.477, -14.828], [-1.575, 3.095, -14.836], [-1.575, 9.256, -14.64], [-0.963, 11.361, -13.626], [-2.156, 7.162, -13.606], [-3.452, 3.589, -13.577], [0.288, 2.618, -13.59], [1.524, 6.175, -13.407], [0.151, 4.59, -12.211], [2.908, 7.754, -12.207], [-0.058, 7.598, -12.197], [3.14, 4.754, -12.213], [-0.048, 1.012, -12.137], [-3.049, 5.168, -12.103], [-3.06, 8.235, -11.958], [0.032, 10.313, -12.003], [-1.494, 4.646, -10.404], [4.563, 7.668, -10.414], [1.576, 4.603, -10.378], [1.501, 7.721, -10.368], [-4.544, 4.67, -10.328], [1.461, 1.481, -10.354], [-1.494, 7.72, -10.318], [4.61, 4.586, -10.338], [-1.538, 3.077, -9.306], [1.54, 6.158, -9.271], [1.535, 3.065, -9.267], [1.548, 9.25, -9.25], [-1.522, 6.165, -9.246], [4.606, 6.146, -9.257], [-1.537, 9.237, -9.196], [-4.618, 6.162, -9.2], [-3.063, 3.079, -8.18], [-0.011, 3.077, -8.187], [0.012, 6.157, -8.165], [3.073, 6.155, -8.171], [3.068, 3.068, -8.152], [0.013, 9.248, -8.145], [-3.063, 6.162, -8.152], [6.142, 6.156, -8.154], [-0.001, 4.614, -7.084], [3.084, 7.697, -7.084], [-3.068, 4.614, -7.079], [-0.008, 1.545, -7.08], [0.012, 7.697, -7.074], [3.068, 4.617, -7.077], [-3.078, 7.694, -7.063], [0.001, 10.781, -7.062], [-1.536, 4.615, -5.989], [1.535, 4.616, -5.989], [4.617, 7.699, -5.989], [1.547, 7.697, -5.988], [4.613, 4.618, -5.986], [1.534, 1.539, -5.987], [-4.612, 4.619, -5.986], [-1.533, 7.697, -5.986], [-1.539, 3.079, -4.897], [-1.537, 6.156, -4.899], [-4.618, 6.158, -4.898], [1.538, 3.079, -4.898], [1.54, 6.156, -4.899], [1.542, 9.236, -4.898], [-1.539, 9.236, -4.897], [4.616, 6.158, -4.899], [0.0, 0.0, -3.81], [0.0, 3.079, -3.81], [-3.079, 3.079, -3.81], [-3.079, 6.157, -3.81], [3.079, 3.079, -3.81], [3.079, 6.157, -3.81], [0.0, 6.157, -3.81], [0.0, 9.236, -3.81], [0.0, 1.539, -2.721], [0.0, 4.618, -2.721], [-3.079, 4.618, -2.721], [-3.079, 7.696, -2.721], [3.079, 4.618, -2.721], [3.079, 7.696, -2.721], [0.0, 7.696, -2.721], [0.0, 10.775, -2.721], [1.539, 10.775, -1.633], [1.539, 1.539, -1.633], [4.618, 7.696, -1.633], [-1.539, 4.618, -1.633], [-1.539, 7.696, -1.633], [4.618, 4.618, -1.633], [1.539, 4.618, -1.633], [1.539, 7.696, -1.633], [-4.618, 6.157, -0.544], [1.539, 3.079, -0.544], [-1.539, 3.079, -0.544], [-1.539, 6.157, -0.544], [-1.539, 9.236, -0.544], [4.618, 6.157, -0.544], [1.539, 6.157, -0.544], [1.539, 9.236, -0.544], [-3.079, 3.079, 0.544], [-3.079, 6.157, 0.544], [0.0, 0.0, 0.544], [0.0, 3.079, 0.544], [0.0, 6.157, 0.544], [0.0, 9.236, 0.544], [3.079, 3.079, 0.544], [3.079, 6.157, 0.544], [-3.079, 4.618, 1.633], [-3.079, 7.696, 1.633], [0.0, 1.539, 1.633], [0.0, 4.618, 1.633], [0.0, 7.696, 1.633], [0.0, 10.775, 1.633], [3.079, 4.618, 1.633], [3.079, 7.696, 1.633], [4.618, 7.696, 2.721], [-1.539, 4.618, 2.721], [-4.618, 4.618, 2.721], [1.539, 1.539, 2.721], [1.539, 4.618, 2.721], [1.539, 7.696, 2.721], [-1.539, 7.696, 2.721], [4.618, 4.618, 2.721], [-1.539, 3.079, 3.81], [-1.539, 6.157, 3.81], [-4.618, 6.157, 3.81], [1.539, 3.079, 3.81], [1.539, 6.157, 3.81], [1.539, 9.236, 3.81], [-1.539, 9.236, 3.81], [4.618, 6.157, 3.81], [0.001, -0.004, 4.898], [-0.001, 3.084, 4.897], [-3.078, 3.074, 4.897], [-3.08, 6.162, 4.897], [3.08, 3.08, 4.899], [3.08, 6.152, 4.899], [-0.001, 6.163, 4.899], [-0.002, 9.234, 4.899], [-3.083, 4.619, 5.973], [0.003, 1.54, 5.974], [0.0, 4.629, 5.984], [3.079, 7.686, 5.986], [-3.074, 7.706, 5.99], [-0.006, 10.767, 5.989], [-0.002, 7.701, 5.994], [3.081, 4.615, 5.993], [1.541, 10.761, 7.061], [1.535, 1.555, 7.063], [-1.55, 4.631, 7.057], [4.628, 7.685, 7.06], [1.541, 7.689, 7.079], [1.538, 4.628, 7.077], [-1.541, 7.711, 7.092], [-1.539, 10.763, 7.093], [-4.622, 6.157, 8.106], [-1.539, 3.08, 8.104], [1.55, 9.223, 8.159], [1.53, 3.096, 8.16], [-1.553, 6.165, 8.165], [4.63, 6.151, 8.171], [1.539, 6.157, 8.182], [-1.541, 9.238, 8.214], [3.109, 9.222, 9.237], [-0.028, 3.114, 9.235], [0.055, 12.23, 9.254], [-3.137, 6.236, 9.24], [-0.021, 6.122, 9.281], [3.096, 6.195, 9.286], [0.027, 9.186, 9.313], [3.051, 3.131, 9.318], [-2.581, 4.644, 10.891], [-0.511, 1.541, 10.878], [-3.614, 7.738, 11.015], [0.532, 10.72, 11.025], [2.96, 7.762, 11.11], [0.116, 4.563, 11.114], [-0.035, 7.536, 11.118], [3.128, 4.785, 11.14], [1.551, 6.151, 12.33], [-2.021, 7.34, 12.472], [-1.055, 11.1, 12.5], [-3.642, 3.662, 12.505], [0.556, 2.479, 12.514], [-1.537, 3.069, 13.526], [-1.538, 9.216, 13.727], [-2.76, 5.528, 13.7], [-0.314, 0.613, 13.713], [2.143, 7.976, 13.773], [0.949, 4.313, 13.783], [3.354, 5.537, 13.843], [-0.261, 6.747, 13.786], [-3.941, 7.978, 13.811], [0.865, 10.473, 13.824], [4.025, 7.409, 15.117], [2.798, 3.697, 15.221], [-4.617, 6.148, 15.16], [0.29, 8.597, 15.198], [-0.938, 4.887, 15.096], [-0.304, 0.616, 16.516], [-1.533, 9.22, 16.539], [-2.768, 5.529, 16.494], [2.16, 8.002, 16.523], [0.938, 4.296, 16.551], [-0.289, 6.73, 16.527], [-1.53, 3.076, 16.408], [3.404, 5.55, 16.623], [-3.99, 7.989, 16.525], [0.902, 10.47, 16.548], [1.586, 6.129, 17.952], [0.316, 2.451, 17.861], [-0.943, 11.097, 17.95], [-2.135, 7.351, 17.86], [-3.389, 3.714, 17.833]]}}], "notes_on_the_results": {"notes": ["the search could add or remove atoms at the chemical potentials given, as if from a reservoir, and the interface energy includes what that gained; had the two crystals been their only source, with pure elements left over, the same cells would give 2.15 J/m², or less if those elements reacted in turn"]}, "run_times": ["structure search with the learned potential PET-MAD (218 atoms): 1,171 s on 16 vCPUs (AMD EPYC).", "r²SCAN relaxation in our DFT code (218 atoms): 331 s on 16 vCPUs (Intel Xeon).", "r²SCAN single point in our DFT code (218 atoms): 1,339 s on 16 vCPUs (Intel Xeon)."]}